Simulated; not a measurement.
{"formula": "CaMg2SbAs", "space_group": "P3m1", "property": "dielectric response", "method": {"name": "r²SCAN perturbation theory for the field, and r²SCAN+rVV10 finite displacements for the vibrations, at 0 K", "program": "dft", "known_error": "In our tests against measurements, in r²SCAN, electronic permittivities of main-group and closed-shell compounds were typically 4% too high (65 crystals), and static ones under 20 were 4% off (85, mostly measured at room temperature)."}, "notes": ["In our tests on crystals that have gaps under 1.5 eV and no Pb or Bi, the electronic permittivity was up to 40% off.", "The indices and the reflectance, at normal incidence, hold well below the gap and above the vibrations, and the polarisability is by Clausius and Mossotti's relation. A single permittivity is a mean over directions, and the single index and the reflectance follow from the mean electronic permittivity. The principal indices are listed lowest first, and the birefringence is their spread.", "Tensors have x along a and y in the plane of a and b, and a Born tensor is that of the atom at its site's listed position, with a row for each direction of the field. An element's sites are numbered in the structure's order.", "The listed frequencies are harmonic, at Γ and transverse, with each degenerate set given once. Stability away from Γ wasn't calculated.", "The static permittivity is for a cell that keeps its shape, so it leaves out any part from a piezoelectric strain.", "The values leave out spin–orbit coupling.", "The remaining notes are on the crystal's structure and ground state.", "The gap in r²SCAN+rVV10 is typically 20 to 30% too narrow, by our tests.", "With spin–orbit coupling a gap in r²SCAN+rVV10 is usually too narrow, so it needn't be nearer the real one than the gap without."], "values": {"static_permittivity": 14.5, "electronic_permittivity": 8.4, "ionic_permittivity": 6.08, "refractive_index": 2.9, "principal_refractive_indices": [2.877, 2.877, 2.942], "birefringence": 0.065, "reflectance_below_the_gap": 0.237, "electronic_polarisability_Å3_per_formula_unit": 21.7, "static_permittivity_tensor": [[13.9, 0, 0], [0, 13.9, 0], [0, 0, 15.8]], "electronic_permittivity_tensor": [[8.28, 0, 0], [0, 8.28, 0], [0, 0, 8.66]], "born_charges_e": [{"site": "Ca", "mean": 2.41, "tensor": [[2.33, 0, 0], [0, 2.33, 0], [0, 0, 2.59]]}, {"site": "Mg1", "mean": 1.84, "tensor": [[1.82, 0, 0], [0, 1.82, 0], [0, 0, 1.87]]}, {"site": "Mg2", "mean": 1.66, "tensor": [[1.71, 0, 0], [0, 1.71, 0], [0, 0, 1.56]]}, {"site": "Sb", "mean": -2.87, "tensor": [[-2.82, 0, 0], [0, -2.82, 0], [0, 0, -2.96]]}, {"site": "As", "mean": -3.05, "tensor": [[-3.04, 0, 0], [0, -3.04, 0], [0, 0, -3.06]]}], "infrared_active_frequencies_cm-1": [97, 147, 149, 172, 237, 238, 265, 271], "permittivity_that_each_adds": [0.01, 0.03, 1.83, 2.13, 1.69, 0.0, 0.19, 0.2], "other_optical_frequencies_cm-1": [], "highest_polar_longitudinal_frequency_cm-1": 286}, "structure": {"cell": {"a": 4.494, "c": 7.31}, "sites": [["Ca", "1a", 0, 0, 0], ["Mg", "1b", "1/3", "2/3", 0.3447], ["Mg", "1c", "2/3", "1/3", 0.6075], ["Sb", "1b", "1/3", "2/3", 0.7442], ["As", "1c", "2/3", "1/3", 0.2387]], "relaxed_in": "r²SCAN+rVV10", "starting_structure": "a calculated one from the Open Quantum Materials Database"}, "ground_state": {"method": "r²SCAN+rVV10", "program": "dft", "energy_above_hull_meV_per_atom": 24, "magnetic_order": "none"}, "notes_on_the_results": {"notes": ["Of the 6.08 that the ions add to the mean permittivity, 2.13 comes from the vibration at 172 cm⁻¹ (kinetic energy 60% Ca, 22% As and 12% Mg), 1.83 from that at 149 cm⁻¹ (86% Ca) and 1.69 from that at 237 cm⁻¹ (79% Mg and 18% As). The polar vibrations' mean frequency, weighted by what each adds and taken over inverse squares, is 178 cm⁻¹.", "The lowest optical vibration's kinetic energy is 48% As, 39% Sb and 13% Mg, and the highest one's 76% Mg and 18% Ca."]}, "run_times": {"this_property": ["r²SCAN+rVV10 finite-difference Γ-point phonons with their ground state (5 atoms, 144 k-points): 20 s on 16 vCPUs (AMD EPYC).", "r²SCAN DFPT permittivity and Born charges with their ground state (5 atoms, 144 k-points, 405-point k-mesh for the density and further k-points of its own for the field's response): 63 s on 4 vCPUs (AMD EPYC).", "Together these used 9.5 vCPU-minutes."]}}